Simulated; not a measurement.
{"formula": "MgPd3Al3", "space_group": "R-3m", "property": "Bader charges", "method": {"name": "r²SCAN, with Bader's analysis of the density", "program": "our DFT code", "known_error": "In our tests on over 100 crystals, our DFT code's and VASP's mean charges of an element differed by 0.01 e in the median, and by about 0.3 e at most, in perchlorates, where our DFT code's match a calculation with all the electrons."}, "notes": ["A Bader charge is not an oxidation state: in a salt it's usually smaller, and in an alloy it also counts how the atoms share the space.", "Our own script averages the atoms' charges, and gives any maximum of the density on a bond between two like atoms of a non-metal or metalloid to those atoms.", "Electrons between the atoms, as in an electride, count as an atom's unless the density has a maximum there."], "structure": {"cell": {"a": 8.68, "c": 5.167}, "sites": [["Mg", "3a", 0, 0, 0], ["Pd", "9d", 0.5, 0, 0.5], ["Al", "9e", 0.5, 0, 0]], "relaxed_in": "r²SCAN", "starting_structure": "a calculated one from the Alexandria database"}, "values": {"mean_charges_e": {"Mg": 1.59, "Pd": -2.06, "Al": 1.53}, "mean_basin_volumes_Å3": {"Mg": 5.6, "Pd": 26.1, "Al": 9.5}}, "ground_state": {"method": "r²SCAN", "program": "our DFT code", "energy_above_hull_meV_per_atom": 110, "magnetic_order": "none"}, "run_times": {"this_property": ["Our DFT code, r²SCAN single point with Bader charges (7 atoms, 10×10×10 k-mesh): 17 s on 4 vCPUs (AMD EPYC)."]}}